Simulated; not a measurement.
{"material": "amorphous SiO₂/largely crystalline HfO₂ with an oxide layer of 75% La and 25% Rb", "family": "dipole layers between amorphous silica and largely crystalline hafnia", "design": {"dopant": "Rb", "codopant": "La", "share": 75}, "added_cations_1e14_per_cm2": {"La": 5.44, "Rb": 1.81}, "method": "Learned potentials made this structure. NEP89 quenched the two films, and PET-MAD relaxed them, and then, with every mass set to 25 u, melted the middle of the stack at 5000 K, held it at 3200 K for 4.5 ps, cooled it to 1400 K in 9 ps and then to 100 K, and relaxed it. r²SCAN at 500 eV (PAW, Γ point, dipole correction) then relaxed it for up to 12 steps, towards 0.12 eV/Å. Atoms tagged 0 stayed where the potentials put them, and those tagged 2 moved as one body. The undoped stacks' and crystalline oxides' values were calculated beforehand in the DFT code, with the same PAW files. A threshold shift is the vacuum step of a blank, which is the same stack with a layer of HfO₂, less this stack's.", "check_against_measurements": "This method missed its check: for six elements, differences between mean shifts were 0.32 V off, where 0.25 was allowed and predicting no change gives 0.44. That supports a large change's direction, and not its size. The other quantities are unchecked. No measured shift was compared for Rb.", "limits": "There is no silicon channel, gate metal or fixed charge, and the layer was put at the interface by hand. The potentials have no explicit long-range electrostatics. PET-MAD's energies favour large dipoles more than r²SCAN's do, so it probably exaggerates differences between layers. The slab's free faces can set its gap. The melt's height is fixed by an assumed volume for each oxide, which the added thickness mostly repeats.", "note": "This is one small glass. Its step scatters from glass to glass by 0.6 to 1.2 V, depending on the layer, so only the mean of many is a prediction. A state's shares are as the DFT code divides it among the atoms, and another division would give other shares.", "zero_of_the_shifts": "The blank only adds HfO₂ to HfO₂, which should shift nothing, yet its vacuum step lies 0.26 ± 0.05 V from that of the stack with no layer, for an unknown cause. So the zero of these shifts is unsure by about that much, and those from the blank were mostly more negative than the measured ones.", "threshold_shift_of_all_cells_V": {"mean": -1.153, "standard_error": 0.085, "cells": 126, "mean_from_the_stack_with_no_layer": -0.885}, "r2SCAN": {"vacuum_step_hafnia_less_silica_eV": -0.028, "slab_gap_eV": 3.655, "highest_filled_state_shares": {"Si": 0.0, "O": 0.93, "Hf": 0.02, "La": 0.04, "Rb": 0.01}, "lowest_empty_state_shares": {"Si": 0.14, "O": 0.57, "Hf": 0.01, "La": 0.24, "Rb": 0.04}, "threshold_shift_V": -0.823, "largest_force_left_eV_per_angstrom": 0.129, "dopants": {"La": {"effective_coordination_number": 4.62, "oxygen_bond_angstrom": 2.36, "share_of_its_oxygens_on_Si": 0.4, "share_of_its_oxygens_on_Hf": 0.55}, "Rb": {"effective_coordination_number": 5.16, "oxygen_bond_angstrom": 2.916, "share_of_its_oxygens_on_Si": 0.4, "share_of_its_oxygens_on_Hf": 0.6}}, "Si_O_Si_bridges": 44, "oxygens_on_one_Si": 8, "O_O_bonds": 0}, "structure_from_the_learned_potentials": {"cell_angstrom": [10.5, 10.5, 30.0], "elements": "Si O Si O O O O O O Si O O O O Si Si O Si O Si O O O O Si O Si Si O O Si O O Si Si Si O O O Si O Si O O O Si Si Si Si O O O O O O O O O O O Si Si O O Si O O Si O O O O O O O Hf Hf O O Hf O O O Hf O O Hf O Hf O O Hf O Hf O O Hf Hf O O Hf O O Hf O O O O Hf Hf Hf O O O O O Hf O Hf O O O O O O O O Hf Hf O O O Hf Hf Hf O O O O O O Hf Hf O O La La O La O O Rb O La La Rb O La O O O O", "tags": "000101000011010100011110011110011111011001010010000110010001110111100011112121111121212121212111112212112121222211122122222112111221221212221222111111111111111111", "positions_angstrom": [[9.522, 5.212, 6.658], [1.116, 10.161, 7.869], [8.882, 2.516, 6.652], [1.932, 9.468, 11.187], [2.77, 6.05, 5.826], [8.234, 10.361, 17.174], [8.828, 3.955, 5.875], [6.67, 3.954, 9.224], [2.35, 8.626, 5.944], [1.227, 9.735, 6.279], [0.597, 8.099, 13.148], [2.589, 3.547, 14.347], [7.623, 1.512, 6.384], [4.244, 8.508, 10.036], [9.323, 7.994, 6.598], [3.321, 4.444, 9.407], [2.025, 3.406, 5.564], [4.542, 7.228, 9.109], [2.175, 1.933, 7.614], [3.411, 9.789, 10.596], [8.798, 1.39, 10.707], [0.951, 1.729, 9.952], [2.58, 2.085, 12.137], [5.944, 7.46, 8.29], [6.15, 8.318, 6.91], [4.376, 9.941, 11.956], [9.613, 7.746, 13.887], [9.856, 7.931, 9.738], [3.103, 0.393, 9.48], [8.635, 5.38, 8.026], [1.447, 2.0, 6.157], [7.359, 9.74, 10.942], [6.066, 2.136, 11.075], [7.497, 8.168, 11.5], [1.492, 2.741, 11.141], [3.116, 2.111, 13.743], [1.71, 0.561, 5.436], [4.245, 3.172, 9.65], [4.82, 8.544, 14.201], [3.375, 7.465, 6.394], [9.518, 6.581, 5.816], [9.052, 2.801, 11.565], [7.717, 8.217, 6.49], [4.197, 5.798, 9.827], [3.365, 7.484, 8.02], [2.111, 4.739, 6.54], [1.541, 8.042, 11.846], [8.258, 4.146, 9.001], [6.875, 0.624, 7.551], [3.033, 4.495, 7.835], [9.944, 7.774, 8.104], [4.255, 3.963, 17.444], [0.136, 3.026, 12.007], [5.924, 9.937, 7.003], [8.842, 2.826, 8.249], [9.819, 9.532, 10.072], [4.935, 7.755, 5.939], [0.576, 4.932, 7.038], [10.242, 9.147, 5.91], [0.631, 7.336, 10.617], [8.52, 10.485, 9.982], [5.762, 2.678, 9.624], [5.98, 1.523, 8.543], [8.384, 7.395, 10.338], [4.556, 8.394, 12.652], [8.845, 4.061, 10.518], [9.369, 8.728, 15.125], [1.67, 0.915, 8.766], [10.326, 1.927, 6.28], [8.086, 10.448, 8.396], [2.07, 4.13, 10.423], [3.103, 7.54, 12.322], [6.649, 1.263, 19.027], [3.22, 9.096, 18.841], [1.455, 4.686, 24.559], [1.466, 10.345, 19.199], [8.46, 6.13, 23.029], [10.246, 1.236, 18.827], [8.474, 8.926, 20.691], [10.227, 7.835, 20.435], [1.43, 4.76, 16.94], [1.429, 1.182, 20.876], [6.703, 2.295, 22.553], [10.179, 2.549, 20.349], [1.448, 2.242, 24.497], [10.086, 6.519, 18.861], [3.204, 3.538, 24.136], [1.507, 8.887, 20.661], [6.705, 3.545, 24.14], [1.666, 3.618, 19.984], [4.958, 9.936, 24.556], [3.268, 2.496, 20.493], [10.202, 7.538, 22.538], [3.225, 7.665, 20.397], [8.562, 1.185, 20.865], [3.26, 1.268, 18.882], [8.481, 10.437, 19.227], [4.983, 10.376, 19.182], [6.708, 10.265, 22.743], [8.461, 9.942, 24.554], [6.579, 2.71, 20.39], [3.208, 5.009, 22.744], [5.005, 7.011, 17.119], [6.701, 7.797, 20.453], [10.204, 10.264, 22.732], [6.789, 4.125, 18.759], [3.203, 2.288, 22.548], [1.384, 6.365, 20.858], [4.958, 0.879, 23.034], [10.208, 8.791, 24.122], [1.456, 0.876, 23.021], [10.197, 2.292, 22.542], [0.084, 2.445, 15.803], [3.073, 6.233, 18.91], [8.438, 6.402, 20.948], [8.456, 2.25, 24.505], [4.958, 6.127, 23.032], [8.383, 3.684, 20.754], [3.209, 8.79, 24.126], [6.718, 7.543, 22.547], [3.212, 7.536, 22.543], [3.21, 10.261, 22.735], [4.952, 4.688, 24.564], [6.734, 9.222, 18.957], [4.938, 8.941, 20.653], [1.457, 7.494, 24.491], [4.934, 1.174, 20.92], [1.207, 5.262, 18.857], [8.432, 5.169, 19.35], [8.468, 7.499, 24.504], [6.707, 5.015, 22.75], [7.052, 6.666, 18.732], [8.456, 0.883, 23.027], [1.457, 6.122, 23.025], [5.002, 5.442, 18.493], [4.951, 2.245, 24.509], [9.989, 3.982, 18.848], [4.963, 7.495, 24.502], [8.457, 4.693, 24.561], [10.207, 5.009, 22.74], [5.04, 6.422, 20.709], [6.713, 8.792, 24.132], [10.203, 3.539, 24.132], [1.459, 9.936, 24.546], [5.952, 7.709, 11.903], [3.426, 8.794, 16.422], [6.956, 8.358, 16.829], [2.634, 0.975, 14.767], [2.542, 2.548, 16.767], [8.392, 8.181, 12.825], [5.094, 10.004, 17.082], [6.57, 2.382, 16.588], [4.764, 2.125, 13.697], [0.39, 4.366, 14.872], [6.438, 0.994, 12.813], [4.887, 4.746, 12.621], [10.223, 9.254, 18.898], [10.202, 0.243, 16.12], [4.795, 3.729, 20.285], [9.583, 6.194, 14.231], [1.688, 10.372, 17.143], [8.164, 2.658, 12.883]]}, "structure_after_r2SCAN": {"cell_angstrom": [10.5, 10.5, 30.0], "elements": "Si O Si O O O O O O Si O O O O Si Si O Si O Si O O O O Si O Si Si O O Si O O Si Si Si O O O Si O Si O O O Si Si Si Si O O O O O O O O O O O Si Si O O Si O O Si O O O O O O O Hf Hf O O Hf O O O Hf O O Hf O Hf O O Hf O Hf O O Hf Hf O O Hf O O Hf O O O O Hf Hf Hf O O O O O Hf O Hf O O O O O O O O Hf Hf O O O Hf Hf Hf O O O O O O Hf Hf O O La La O La O O Rb O La La Rb O La O O O O", "tags": "000101000011010100011110011110011111011001010010000110010001110111100011112121111121212121212111112212112121222211122122222112111221221212221222111111111111111111", "positions_angstrom": [[9.522, 5.212, 6.658], [1.116, 10.161, 7.869], [8.882, 2.516, 6.652], [1.94, 9.523, 11.208], [2.77, 6.05, 5.826], [8.332, 10.726, 16.744], [8.828, 3.955, 5.875], [6.67, 3.954, 9.224], [2.35, 8.626, 5.944], [1.227, 9.735, 6.279], [0.591, 8.042, 13.097], [2.629, 3.579, 14.134], [7.623, 1.512, 6.384], [4.196, 8.508, 10.022], [9.323, 7.994, 6.598], [3.364, 4.446, 9.409], [2.025, 3.406, 5.564], [4.542, 7.228, 9.109], [2.175, 1.933, 7.614], [3.41, 9.827, 10.572], [8.883, 1.403, 10.672], [0.948, 1.748, 9.92], [2.662, 2.062, 11.979], [5.944, 7.46, 8.29], [6.15, 8.318, 6.91], [4.424, 9.999, 11.87], [9.568, 7.772, 13.807], [9.9, 7.953, 9.73], [3.108, 0.399, 9.433], [8.635, 5.38, 8.026], [1.447, 2.0, 6.157], [7.382, 9.765, 10.888], [6.184, 2.062, 11.03], [7.519, 8.195, 11.422], [1.539, 2.764, 11.071], [3.243, 2.182, 13.548], [1.71, 0.561, 5.436], [4.258, 3.153, 9.65], [5.037, 8.656, 14.015], [3.375, 7.465, 6.394], [9.518, 6.581, 5.816], [9.109, 2.796, 11.54], [7.717, 8.217, 6.49], [4.218, 5.802, 9.804], [3.365, 7.484, 8.02], [2.111, 4.739, 6.54], [1.581, 8.069, 11.82], [8.258, 4.146, 9.001], [6.875, 0.624, 7.551], [3.033, 4.495, 7.835], [9.944, 7.774, 8.104], [4.466, 4.296, 16.912], [0.202, 3.055, 11.967], [5.924, 9.937, 7.003], [8.842, 2.826, 8.249], [9.856, 9.552, 10.056], [4.935, 7.755, 5.939], [0.576, 4.932, 7.038], [10.242, 9.147, 5.91], [0.706, 7.369, 10.564], [8.552, 10.504, 9.97], [5.778, 2.671, 9.643], [5.98, 1.523, 8.543], [8.443, 7.4, 10.316], [4.644, 8.438, 12.496], [8.871, 4.061, 10.509], [9.378, 8.758, 15.047], [1.67, 0.915, 8.766], [10.326, 1.927, 6.28], [8.086, 10.448, 8.396], [2.066, 4.159, 10.369], [3.142, 7.61, 12.326], [6.802, 1.588, 18.612], [3.36, 9.417, 18.412], [1.597, 5.065, 24.134], [1.602, 10.679, 18.85], [8.602, 6.51, 22.604], [10.375, 1.556, 18.438], [8.614, 9.284, 20.252], [10.358, 8.17, 19.999], [1.544, 5.079, 16.473], [1.574, 1.567, 20.46], [6.845, 2.674, 22.128], [10.308, 2.883, 19.929], [1.591, 2.622, 24.071], [10.218, 6.864, 18.414], [3.346, 3.917, 23.71], [1.643, 9.219, 20.26], [6.847, 3.924, 23.714], [1.913, 3.894, 19.308], [5.1, 10.316, 24.131], [3.435, 2.839, 20.084], [10.344, 7.917, 22.113], [3.372, 7.985, 19.966], [8.682, 1.559, 20.428], [3.435, 1.569, 18.498], [8.603, 10.774, 18.812], [5.13, 10.714, 18.782], [6.85, 10.644, 22.317], [8.603, 10.322, 24.128], [6.744, 3.047, 19.965], [3.35, 5.388, 22.319], [5.176, 7.201, 16.618], [6.833, 8.132, 20.041], [10.347, 10.643, 22.307], [6.963, 4.435, 18.323], [3.345, 2.667, 22.123], [1.517, 6.693, 20.403], [5.1, 1.259, 22.608], [10.35, 9.171, 23.697], [1.598, 1.256, 22.596], [10.339, 2.671, 22.117], [0.2, 2.629, 15.531], [3.242, 6.53, 18.486], [8.584, 6.768, 20.516], [8.598, 2.629, 24.08], [5.1, 6.507, 22.607], [8.526, 4.048, 20.347], [3.352, 9.17, 23.701], [6.86, 7.922, 22.122], [3.354, 7.916, 22.118], [3.352, 10.64, 22.31], [5.094, 5.068, 24.139], [6.86, 9.547, 18.545], [5.067, 9.286, 20.239], [1.6, 7.874, 24.066], [5.098, 1.538, 20.495], [1.358, 5.622, 18.391], [8.579, 5.511, 18.938], [8.61, 7.878, 24.079], [6.849, 5.395, 22.325], [7.169, 6.985, 18.318], [8.598, 1.263, 22.602], [1.599, 6.502, 22.6], [5.159, 5.727, 18.07], [5.093, 2.625, 24.084], [10.147, 4.328, 18.466], [5.105, 7.875, 24.077], [8.599, 5.072, 24.135], [10.349, 5.389, 22.314], [5.177, 6.772, 20.309], [6.855, 9.172, 23.707], [10.346, 3.918, 23.706], [1.601, 10.316, 24.121], [5.979, 7.713, 11.734], [3.518, 9.37, 15.95], [7.05, 8.608, 16.432], [2.831, 0.948, 14.497], [2.572, 2.847, 16.551], [8.376, 8.286, 12.77], [5.267, 10.417, 16.657], [6.826, 2.691, 16.184], [4.872, 2.331, 13.584], [0.395, 4.474, 14.469], [6.474, 1.048, 12.862], [4.684, 5.473, 14.358], [10.37, 9.586, 18.452], [10.312, 0.413, 15.773], [4.941, 4.075, 19.802], [9.408, 6.227, 14.123], [1.803, 10.793, 16.816], [8.302, 2.624, 12.903]]}, "run_times": ["melt and quench of 2 cells with the learned potential PET-MAD, 64 runs (162 atoms): 1,971 to 5,144 s each on 4 vCPUs (AMD EPYC, Intel Xeon).", "r²SCAN relaxation, 126 runs (162 atoms): 99 to 1,410 s each on 16 vCPUs (AMD EPYC, Intel Xeon).", "HSE06 single point, 4 runs (162 atoms): 381 to 1,614 s each on 16 vCPUs (AMD EPYC, Intel Xeon)."]}